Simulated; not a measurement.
{"formula": "LiLa2CrO6", "space_group": "P-1", "property": "relaxed structure and formation energy", "method": {"name": "r²SCAN+U (U = 1 eV on Cr)", "program": "dft", "known_error": "On oxides and halides with a U in our tests, it missed measured formation enthalpies by 0.03 eV per atom and volumes by 1% on average. Its competing phases and elements may have used any of our builds. Put on one zero, their energies agreed within 0.13 meV per atom in nine of ten, but about one magnetic run in fifty ended in another state."}, "notes": ["A learned potential took the relaxation's first steps, and DFT finished it. No distortion of lower symmetry was looked for, except any that an order of spins or orbitals brings, so the crystal may be unstable against one.", "The hull is built from a list of measured and predicted phases of these elements, in the same method. Most of those were relaxed by a learned potential and then loosely by DFT, which in a few left the potential's cell as it was.", "The energies of the metals with a U, and of O₂, F₂ and Cl₂, each have a shift that is fitted to measured formation enthalpies.", "A label such as La1 counts that element's sites, in the structure's order.", "The formation energy is relative to bcc Li, double hcp La, Cr's fitted energy and O₂'s fitted energy.", "Our list of phases has no other structure of this formula, so none was compared.", "r²SCAN+U can choose the wrong magnetic order, or give one to a crystal that really has none."], "caution": "Some of these results are doubtful; see the notes after them.", "values": {"formation_energy_eV_per_atom": -2.985, "energy_above_hull_meV_per_atom": 0, "band_gap_eV": 0.63, "gap_is_direct": true, "least_direct_gap_eV": 0.63, "density_g_per_cm3": 5.17, "volume_Å3_per_atom": 13.89, "magnetic_order": "ferromagnetic", "kind_of_order_is_decided_in_this_method": false, "net_moment_μB_per_formula_unit": 1.0, "dimensions_of_bonding": 3, "is_polar": false, "nearest_neighbours_Å": {"Cr–O": 1.66, "Li–O": 1.97, "La–O": 2.34}, "neighbours": {"Li": "4 O at 1.97 Å [LiO₄ tetrahedron, angles 95 to 125°]", "La1 and La2": "8 O at 2.34 to 2.83 Å [distorted LaO₈ cube]", "Cr": "4 O at 1.66 to 1.75 Å [CrO₄ tetrahedron, angles 103 to 117°]", "O1": "1 Cr at 1.75 Å, 2 Li at 1.97 Å and 2 La at 2.72 and 2.74 Å", "O2 and O6": "1 Cr at 1.70 to 1.71 Å, 1 Li at 1.97 Å and 2 La at 2.73 to 2.83 Å", "O3 and O4": "4 La at 2.34 to 2.44 Å", "O5": "1 Cr at 1.66 Å and 2 La at 2.67 and 2.68 Å"}, "shortest_distances_of_other_pairs_Å": {"Li–Li": 2.66, "Li–Cr": 2.94, "Li–La": 3.22, "Cr–Cr": 3.33, "La–Cr": 3.43, "La–La": 3.8}, "lowest_mixture_of_other_formulas": [{"formula": "La2CrO6", "space_group": "C2/c", "share_of_atoms": 0.4, "formation_energy_eV_per_atom": -3.02, "structure_is_from": "the Materials Project"}, {"formula": "Li3CrO4", "space_group": "Pmn2_1", "share_of_atoms": 0.267, "formation_energy_eV_per_atom": -2.174, "structure_is_from": "the Materials Project"}, {"formula": "La2O3", "space_group": "P-3m1", "share_of_atoms": 0.222, "formation_energy_eV_per_atom": -3.771, "structure_is_from": "the Materials Project"}, {"formula": "LaCrO3", "space_group": "Pnma", "share_of_atoms": 0.111, "formation_energy_eV_per_atom": -3.199, "structure_is_from": "the Materials Project"}], "energy_above_that_mixture_meV_per_atom": -4}, "structure": {"cell": {"a": 5.785, "b": 5.797, "c": 8.545, "alpha": 101.21, "beta": 97.86, "gamma": 92.23}, "sites": [["Li", "2i", 0.167, 0.1644, 0.4992], ["La", "2i", 0.0354, 0.2964, 0.1504], ["La", "2i", 0.4733, 0.2062, 0.8507], ["Cr", "2i", 0.3207, 0.7071, 0.5585], ["O", "2i", 0.142, 0.9257, 0.6329], ["O", "2i", 0.2442, 0.477, 0.6421], ["O", "2i", 0.2481, 0.4944, 0.9959], ["O", "2i", 0.25, 0.9952, 0.0013], ["O", "2i", 0.2668, 0.6669, 0.3585], ["O", "2i", 0.4048, 0.1757, 0.3555]], "relaxed_in": "r²SCAN+U (U = 1 eV on Cr)", "before_relaxation": {"source": "a guess, made by putting other elements into another crystal's structure, and relaxing or resizing it with learned potentials", "space_group": "P-1", "cell": {"a": 5.775, "b": 5.79, "c": 8.532, "alpha": 101.51, "beta": 97.67, "gamma": 92.4}, "sites": [["Li", "2i", 0.1652, 0.1595, 0.4984], ["La", "2i", 0.0353, 0.2974, 0.1505], ["La", "2i", 0.4739, 0.2046, 0.8504], ["Cr", "2i", 0.3221, 0.7045, 0.5603], ["O", "2i", 0.143, 0.9251, 0.6353], ["O", "2i", 0.2439, 0.4729, 0.6427], ["O", "2i", 0.2479, 0.494, 0.9951], ["O", "2i", 0.2502, 0.9958, 0.0023], ["O", "2i", 0.2701, 0.6674, 0.3595], ["O", "2i", 0.401, 0.1777, 0.3543]]}}, "notes_on_the_results": {"notes": ["The lowest orders that were compared lie within 1 meV per magnetic atom of each other, so in this method the crystal would order only below about 10 K, if at all, unless other pairs of spins couple more strongly.", "Through its 4 O, Li shares edges with 1 Li and 2 La, and corners with 4 La and 4 Cr. Through its 8 O, each La shares edges with 1 Li, 8 La and 1 Cr, and corners with 2 Li and 2 Cr. Through its 4 O, Cr shares edges with 2 La, and corners with 4 Li and 4 La.", "The relaxed crystal is itself among the listed phases, one built by analogy with a form of LiLa₂VO₆.", "The magnetic order is undecided, since the lowest states are too close to rank with confidence.", "The gap depends on the order: in r²SCAN+U and on the same k-points, another state, with opposed spins and no net moment, has a gap that is 0.11 eV wider.", "Occupations of the d shells' natural orbitals, out of 1 for each spin, with U = 1 eV on Cr: Cr, majority 0.97, 0.44, 0.43, 0.42, 0.38 and minority 0.38 × 2, 0.36, 0.33, 0.25.", "The electrons with a U may settle in several states, and this is the lowest that a search found in this cell.", "The band gap is direct, at a point near k = (0.22, −0.19, 0.22). Both edges of the gap belong to the majority spin. The valence bands are as high at a point near k = (0.25, −0.25, 0.5), to within 0.01 eV. The conduction bands are as low at a point near k = (0.21, −0.17, 0.07), to within 0.01 eV. Here k is in the reciprocal axes of the conventional cell.", "In our tests on oxides of tetravalent or pentavalent Cr, so narrow a gap in r²SCAN with a U was typically a quarter of HSE06's. So it may be several times too narrow, though the only one that we could set against measurement was too wide."]}, "run_times": {"relaxation_and_ground_state": ["The learned potential PET-OMat, first guess at the structure, which DFT may not use (20 atoms): 7 s on 4 vCPUs (AMD EPYC).", "r²SCAN+U single point, 26 runs (spin-polarised): from 12 s (20 atoms, 54 k-points, light settings) to 1.9 min (40 atoms, 96 k-points) on 16 vCPUs, summing to 14 min.", "r²SCAN+U single point, 3 runs (20 atoms, light settings): from 22 s to 28 s (both of those: 24 k-points, spin-polarised) on 4 vCPUs (Intel Xeon), summing to 76 s.", "r²SCAN+U search for the lowest filling of the orbitals, 2 runs (20 atoms, 12 k-points, spin-polarised, light settings): 30 s to 6.2 min each on 4 vCPUs (Intel Xeon).", "r²SCAN+U relaxation (20 atoms, 72 k-points, spin-polarised, 7 steps): 60 s on 16 vCPUs (Intel Xeon).", "r²SCAN+U single point with band energies, 2 runs (20 atoms, 192 k-points, spin-polarised): 41 s (bands at 45 k-points) and 90 s (bands at 262 k-points) on 16 vCPUs (Intel Xeon).", "Together these used 5.2 vCPU-hours."]}}